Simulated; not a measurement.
{"material": "amorphous C₆₅H₃₅ at 1.858 g/cm³", "nominal_atomic_percent": {"C": 65.0, "H": 35.0}, "how_its_cells_were_made": "Learned potentials (NEPs) cooled 6 melts of about 132 atoms (starting temperature 4000 K) at 35 to 140 K/ps, at the stated density. Of several coolings of each, the amorphous one of lowest energy was annealed by the learned potential PET-MAD. The amorphous ones were 6 from NEP89. VASP, in r²SCAN+rVV10 without spin, then relaxed each glass's atoms at 0 K. Springs hindered gas molecules from forming while it was hot. The density is an input. So fast a quench leaves far more dangling bonds than a real film has, and the composition may really crystallise or unmix.", "cell": "Number 5 of 6. One cell's values scatter about the glass's.", "atoms_in_the_cell": {"C": 85, "H": 46}, "structure": {"method": "A learned potential's quench, last relaxed in r²SCAN+rVV10 by our DFT code.", "cubic_cell_side_angstrom": 9.844, "positions_angstrom": {"C": [[6.36, 4.39, 2.07], [0.73, 1.94, 4.22], [7.29, 4.85, 6.71], [9.12, 4.58, 2.39], [1.85, 8.52, 2.67], [1.66, 3.95, 8.4], [7.93, 1.6, 0.38], [9.52, 7.57, 8.04], [8.21, 5.38, 3.28], [6.61, 9.42, 2.56], [7.03, 6.84, 7.88], [4.85, 8.49, 1.11], [0.19, 6.73, 2.62], [3.85, 8.85, 5.54], [0.76, 5.12, 0.75], [5.48, 7.22, 1.23], [3.99, 7.75, 6.65], [4.36, 3.05, 1.32], [6.68, 2.35, 5.76], [6.38, 2.82, 4.44], [1.58, 5.51, 8.43], [3.72, 8.7, 0.24], [1.53, 2.15, 6.66], [6.4, 5.67, 7.58], [2.03, 9.06, 7.53], [0.81, 9.69, 7.59], [3.96, 8.15, 4.18], [3.05, 0.14, 0.31], [7.71, 0.31, 4.54], [5.48, 9.57, 1.75], [8.76, 1.21, 9.17], [0.81, 1.33, 7.54], [2.63, 5.72, 6.17], [3.99, 6.38, 5.87], [3.11, 3.04, 0.5], [3.01, 6.36, 3.42], [3.75, 7.79, 8.9], [5.23, 2.07, 7.99], [5.74, 2.88, 6.86], [8.61, 5.55, 6.84], [7.97, 2.67, 1.27], [2.73, 7.71, 7.66], [8.93, 6.7, 3.44], [2.37, 2.24, 1.52], [6.91, 2.98, 2.19], [0.29, 5.46, 2.0], [7.05, 9.19, 8.69], [4.8, 0.15, 5.65], [1.01, 6.05, 9.58], [2.21, 6.27, 7.49], [9.43, 9.05, 7.96], [0.49, 3.23, 9.06], [9.84, 7.2, 9.55], [5.09, 4.35, 1.28], [7.08, 0.68, 3.36], [6.52, 6.95, 2.11], [2.71, 7.8, 3.44], [0.8, 7.89, 2.01], [0.73, 0.73, 3.29], [8.38, 8.91, 4.64], [2.04, 0.16, 2.67], [7.09, 8.09, 2.8], [9.0, 3.6, 1.39], [0.21, 8.35, 0.71], [8.15, 7.91, 3.72], [2.92, 3.69, 9.2], [6.38, 8.06, 8.26], [6.64, 2.11, 3.28], [2.48, 4.21, 6.01], [7.2, 0.94, 5.83], [2.7, 3.3, 4.89], [6.07, 9.78, 5.94], [7.14, 3.36, 6.86], [0.15, 3.87, 0.39], [3.39, 3.51, 3.73], [0.06, 1.94, 8.63], [1.85, 3.49, 7.02], [4.21, 6.64, 4.39], [4.88, 8.2, 7.93], [2.47, 0.77, 1.38], [8.4, 9.73, 8.58], [3.58, 2.58, 2.59], [6.95, 5.56, 2.44], [8.44, 6.69, 7.53], [1.93, 2.01, 5.2]], "H": [[7.07, 0.96, 0.53], [7.92, 0.82, 6.63], [6.41, 8.77, 6.08], [6.1, 3.86, 4.33], [6.9, 5.12, 5.7], [5.35, 4.55, 0.23], [7.78, 2.9, 7.59], [8.91, 6.7, 0.05], [9.83, 0.88, 2.5], [9.04, 8.73, 5.48], [0.66, 2.88, 3.68], [3.07, 0.75, 9.25], [4.41, 5.13, 1.59], [3.77, 4.2, 8.76], [3.86, 6.75, 9.21], [5.32, 2.63, 8.92], [9.07, 8.81, 0.91], [4.44, 1.15, 5.43], [2.84, 0.33, 3.39], [5.38, 5.42, 7.82], [2.83, 9.22, 5.6], [1.39, 2.59, 1.83], [0.85, 9.12, 0.29], [0.53, 7.3, 7.44], [4.75, 9.28, 7.87], [9.64, 1.88, 4.8], [3.32, 6.07, 2.41], [4.0, 1.65, 2.98], [5.18, 6.26, 4.05], [4.19, 1.79, 7.85], [5.82, 1.18, 8.08], [2.56, 1.14, 5.04], [1.91, 6.15, 5.45], [3.91, 4.45, 3.63], [5.02, 3.59, 6.44], [6.36, 0.08, 9.06], [9.53, 5.17, 6.41], [2.82, 9.81, 7.44], [5.05, 0.71, 1.63], [5.09, 6.44, 0.63], [5.04, 2.25, 1.0], [4.69, 8.65, 3.56], [4.76, 5.71, 6.22], [7.96, 4.91, 4.24], [0.36, 9.75, 3.88], [2.24, 5.65, 3.7]]}}, "density": {"method": "It's an input.", "g_per_cm3": 1.86}, "pressure": {"method": "The static pressure at that density, in r²SCAN+rVV10 by our DFT code.", "known_error": "It was within 1.5 GPa of VASP's in 19 films. It depends on the quench, and isn't a prediction of a deposited film's stress.", "gpa": 3.0}, "thermal_conductivity": {"method": "Calculated by the harmonic theory of Allen and Feldman, in r²SCAN+rVV10 without spin, by our plane-wave PAW DFT code. That relaxed the cell's atoms again at its volume, to 0.003 eV/Å, and found its force constants by perturbation theory, at 500 eV and the k-point (¼, ¼, ¼). They were interpolated to 4×4×4 wavevectors. The long-ranged forces of the Born charges are left out in this cell, where the filled and empty levels at that k-point, which may be a defect's, lie within 0.5 eV, and the levels there are smeared by 0.05 eV. A mode's diffusivity sums its couplings to the others by the heat flux, and we gave that sum's delta function a Gaussian's standard deviation of 2.6 meV, which is four spacings of the lower half of the modes. The modes have Bose–Einstein statistics, and the structure is frozen at every temperature. Anharmonicity, the long free paths of sound waves, any electrons' heat and a film's interfaces are left out.", "known_error": "It failed its check, and can read far too low. For 17 films of silicon nitride, silicon and carbon at room temperature, it gave a median 0.7 of the measured value, and 0.4 to 1.0 for eight in ten. It told them apart no better than one constant does. Hydrogenated silicon came out at a third of the measured value, and a bulk diamond-like carbon at under a tenth. Three carbon films read 0.8 to 1.5 at room temperature, and 0.4 to 0.9 at 100 K.", "at_300_k_w_per_m_k": 1.13, "along_x_y_and_z_at_300_k_w_per_m_k": [0.836, 1.64, 0.904], "by_temperature_w_per_m_k": {"100 K": 0.389, "150 K": 0.62, "200 K": 0.819, "250 K": 0.986, "300 K": 1.13, "400 K": 1.34, "500 K": 1.48, "600 K": 1.58}}, "run_times": ["r²SCAN+rVV10 relaxation, perturbation theory and Allen–Feldman sums in our DFT code (131 atoms): 559 s on 16 vCPUs (AMD EPYC)."]}